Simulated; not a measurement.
{"formula": "Tb4GaSbS9", "space_group": "Aea2", "property": "relaxed structure and ground state", "method": {"name": "BEEF-vdW", "program": "VASP 6.6.1", "in_general": "The crystal is relaxed with density functional theory in VASP, a plane-wave PAW code, using BEEF-vdW, a nonlocal van der Waals functional that was trained on molecules, solids and surfaces, with spin. DFT starts from a learned potential's guess (PET-MAD or PET-OMat) where that lies near the starting structure, and from the starting structure too where the guess goes far. A few collinear magnetic orders are tried wherever a moment survives, and the relaxation keeps the starting symmetry unless such an order lowers it. All this is at 0 K, for perfectly ordered crystals, without zero-point energy, spin–orbit coupling or a Hubbard U. VASP gives the energies, forces and stresses, and our own optimiser moves the atoms and the cell, with the stress corrected for the finite cutoff.", "caveats": ["Holding 4f in the core can leave false steps in formation energy against La and Lu, which keep it in the valence. We haven't measured them in BEEF-vdW. A frozen 4f shell overstates the lanthanides' contraction. In our r²SCAN tests against measured cells, insulators' volumes were typically 2% too large with Pr or Nd and 1 to 2% too small with Dy to Tm, against 0.5% too large with Y, La or Lu.", "Our PAW files hold the 4f electrons of Tb in the core, as those of a trivalent ion, so its 4f moments and levels are left out unless a method treats that shell by name."]}, "notes": ["Tb is calculated as trivalent, with its 4f electrons held in the core, so their moment and levels are left out.", "Holding 4f in the core can leave false steps in formation energy against La and Lu, which keep it in the valence. We haven't measured them in BEEF-vdW. A frozen 4f shell overstates the lanthanides' contraction. In our r²SCAN tests against measured cells, insulators' volumes were typically 2% too large with Pr or Nd and 1 to 2% too small with Dy to Tm, against 0.5% too large with Y, La or Lu."], "values": {"volume_Å3_per_atom": 22.69, "density_g_per_cm3": 5.44, "formation_energy_eV_per_atom": -1.593, "band_gap_eV": 2.31, "least_direct_gap_eV": 2.34, "magnetic_order_without_4f_moments": "none"}, "structure": {"cell": {"a": 13.645, "b": 14.016, "c": 14.238}, "sites": [["Tb", "8b", 0.0993, 0.1703, 0], ["Tb", "8b", 0.1041, 0.1098, 0.4519], ["Tb", "8b", 0.1863, 0.1649, 0.7185], ["Tb", "8b", 0.1894, 0.3898, 0.4912], ["Ga", "8b", 0.0899, 0.3942, 0.2269], ["Sb", "8b", 0.1137, 0.4207, 0.7624], ["S", "4a", 0, 0, 0.0073], ["S", "4a", 0, 0, 0.6335], ["S", "8b", 0.0147, 0.1935, 0.8192], ["S", "8b", 0.07, 0.2543, 0.5739], ["S", "8b", 0.0818, 0.0946, 0.2557], ["S", "8b", 0.0993, 0.4102, 0.9358], ["S", "8b", 0.1889, 0.2999, 0.1318], ["S", "8b", 0.1965, 0.4866, 0.3158], ["S", "8b", 0.2449, 0.2317, 0.3867], ["S", "8b", 0.2468, 0.0575, 0.0703]], "relaxed_in": "BEEF-vdW", "starting_structure": "a measured one from the Crystallography Open Database", "before_relaxation": {"space_group": "Aea2", "cell": {"a": 13.53, "b": 13.85, "c": 14.05}, "sites": [["Tb", "8b", 0.1008, 0.1716, 0], ["Tb", "8b", 0.1036, 0.1113, 0.4472], ["Tb", "8b", 0.1824, 0.1658, 0.7167], ["Tb", "8b", 0.1864, 0.3908, 0.4897], ["Ga", "8b", 0.0919, 0.3949, 0.2266], ["Sb", "8b", 0.1129, 0.4203, 0.7594], ["S", "4a", 0, 0, 0.0079], ["S", "4a", 0, 0, 0.6345], ["S", "8b", 0.0088, 0.1957, 0.8211], ["S", "8b", 0.0681, 0.2531, 0.5738], ["S", "8b", 0.0814, 0.0941, 0.2491], ["S", "8b", 0.0994, 0.4105, 0.9327], ["S", "8b", 0.1901, 0.3014, 0.1312], ["S", "8b", 0.1971, 0.4887, 0.3149], ["S", "8b", 0.2458, 0.2342, 0.3837], ["S", "8b", 0.2489, 0.0573, 0.0688]]}}, "measured": ["Measured at an unlisted temperature: a = 13.530 Å, b = 13.850 Å and c = 14.050 Å (Chen et al., Journal of the American Chemical Society, 2011; COD 4105842). The relaxed volume is 3.4% larger. In the measured cell, the relaxed fractional coordinates put every atom within 0.10 Å of its measured place."], "notes_on_the_results": {"notes": ["Relaxed Tb₄GaSbS₉: space group Aea2, 60 atoms in the primitive cell, 22.69 Å³ per atom, 5.44 g/cm³", "Neighbours: Tb1 has 7 S (6 at 2.75 to 2.88 and 1 at 3.48 Å) [2 more S at 3.80 to 3.91 Å]. Tb2 has 7 S (6 at 2.71 to 2.82 and 1 at 3.33 Å) [2 more S at 3.72 to 3.76 Å]. Tb3 has 8 S (6 at 2.74 to 2.89 and 2 at 3.36 to 3.64 Å). Tb4 has 7 S at 2.72 to 3.02 Å [1 more S at 3.89 Å]. Ga has 4 S at 2.30 to 2.34 Å [GaS₄ tetrahedron, angles 106 to 113°]. Sb has 4 S (2 at 2.48, 1 at 2.68 and 1 at 2.85 Å) [SbS₄, all to one side, with angles of 80 to 160°]. S1 has 4 Tb (2 at 2.75 and 2 at 3.02 Å). S2 has 2 Ga at 2.34 Å (111° apart) and 4 Tb (2 at 3.33 and 2 at 3.64 Å). S3 has 1 Ga at 2.30 Å and 2 Tb at 2.77 and 2.84 Å. S4 and S9 have 4 Tb at 2.71 to 2.89 Å. S5 has 2 Sb at 2.48 and 2.68 Å and 2 Tb at 2.82 and 3.36 Å. S6 has 1 Sb at 2.48 Å and 4 Tb (3 at 2.80 to 3.00 and 1 at 3.48 Å). S7 has 1 Ga at 2.33 Å and 3 Tb (1 at 2.83, 1 at 2.88 and 1 at 2.89 Å). S8 has 1 Ga at 2.32 Å, 2 Tb at 2.84 and 2.86 Å and 1 Sb at 2.85 Å. S10 has 4 Tb (1 at 2.72, 1 at 2.74 and 2 at 2.75 Å). The shortest Tb–Sb distance is 3.77 Å, Sb–Sb 3.82 Å, Ga–Ga 3.85 Å and Tb–Ga 3.86 Å.", "Formation energy: −1.593 eV per atom, from hcp Tb (space group P6_3/mmc), α-Ga (space group Cmce), rhombohedral Sb (space group R-3m) and orthorhombic S₈ (space group Fddd).", "Magnetism: no moments survive from a start with parallel spins. Tb's 4f moment is left out, since its 4f electrons are held in the core.", "Band gap (BEEF-vdW): 2.31 eV, indirect, from a point near k = (0.33, 0, 0) to the zone-boundary point k = (0, 0, 1). The least direct gap is 2.34 eV, at the zone-boundary point k = (0, 0, 1). Here k is in the reciprocal axes of the conventional cell."]}, "run_times": {"this_calculation": ["The learned potential PET-OMat, first guess at the structure, which DFT may not use (60 atoms): 9 s on 4 vCPUs (AMD EPYC).", "VASP, BEEF-vdW single point, 2 runs (60 atoms): 8.5 min (4 k-points, spin-polarised, light settings) and 14 min (3×3×3 k-mesh) on 32 vCPUs.", "The learned potential PET-OMat, finite-difference Hessian to precondition DFT's relaxation (60 atoms): 17 s on 4 vCPUs (Intel Xeon).", "VASP, BEEF-vdW relaxation (60 atoms, 4 k-points, 4 steps): 22 min on 32 vCPUs (AMD EPYC).", "VASP, BEEF-vdW single point with band energies (60 atoms, 8 k-points, bands at 57 k-points): 60 min on 32 vCPUs (AMD EPYC).", "Together these used 56 vCPU-hours."]}}